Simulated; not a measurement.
{"formula": "MoNCl3", "space_group": "P-1", "property": "band gap", "method": {"name": "HSE06, without phonons or spin–orbit coupling, but for the values that name the coupling", "program": "dft", "known_error": "We have no test on such crystals, and in our tests on other compounds of early transition metals HSE06 was usually wider than the measured gap, mostly an edge of absorption, by 0.4 to 1.0 eV."}, "notes": ["HSE06's band edges were sought on its k-mesh, at points where the ground state's bands lie at or near their edges, and where its own levels pointed to a narrower gap. So a place that symmetry doesn't fix is usually taken from those bands, and is only rough.", "Coordinates of k are in the reciprocal axes of the conventional cell."], "structure": {"cell": {"a": 7.739, "b": 8.116, "c": 9.103, "alpha": 98.79, "beta": 107.49, "gamma": 110.38}, "sites": [["Mo", "2i", 0.0167, 0.0608, 0.228], ["Mo", "2i", 0.1339, 0.3611, 0.6324], ["N", "2i", 0.0654, 0.2177, 0.3942], ["N", "2i", 0.0633, 0.1723, 0.692], ["Cl", "2i", 0.0794, 0.2371, 0.0559], ["Cl", "2i", 0.1928, 0.6519, 0.4824], ["Cl", "2i", 0.2261, 0.5831, 0.8602], ["Cl", "2i", 0.3157, 0.037, 0.2959], ["Cl", "2i", 0.324, 0.0464, 0.8838], ["Cl", "2i", 0.451, 0.403, 0.6611]], "relaxed_in": "r²SCAN+rVV10", "starting_structure": "a measured one from the Crystallography Open Database"}, "values": {"band_gap_eV": 2.69, "gap_type": "indirect, but nearly direct", "valence_top_at": "near k = (0.4, 0.35, −0.36)", "conduction_bottom_at": "near k = (−0.55, 0.29, 0.24)", "least_direct_gap_eV": 2.71, "least_direct_gap_at": "zone-boundary point k = (0.5, 0, 0)", "band_gap_with_spin_orbit_eV": 2.69}, "ground_state": {"method": "r²SCAN+rVV10", "program": "dft", "energy_above_hull_meV_per_atom": 123, "band_gap_eV": 1.87, "magnetic_order": "none"}, "notes_on_the_results": {"notes": ["Spin–orbit coupling doesn't change the gap in r²SCAN on this structure, and so is taken not to change HSE06's."]}, "run_times": {"this_property": ["HSE06 single point with band energies (20 atoms, 3×3×3 k-mesh, bands at 11 k-points): 31 s on 32 vCPUs (AMD EPYC).", "r²SCAN single point (20 atoms, 3×3×3 k-mesh): 14 s on 4 vCPUs (AMD EPYC).", "r²SCAN single point (20 atoms, 80 k-points): 10 s on 16 vCPUs (AMD EPYC).", "r²SCAN single point with band energies, 3 runs (20 atoms, 3×3×3 k-mesh): from 9 s (bands at 15 k-points) to 16 s (bands at 93 k-points) on 16 vCPUs (AMD EPYC), summing to 40 s.", "r²SCAN+SOC single point with band energies (20 atoms, 3×3×3 k-mesh, with a search for the band edges over many further k-points): 28 s on 16 vCPUs (AMD EPYC).", "Together these used 38 vCPU-minutes.", "Of these, the runs added for a study of the band edges with spin–orbit coupling (methods run: r²SCAN, r²SCAN+SOC) used 22 vCPU-minutes.", "A calculation may also rest on runs that weren't added for it."]}}